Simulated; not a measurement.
{"formula": "GaN", "space_group": "F-43m", "property": "point defect", "of": {"defect": "N vacancy"}, "method": {"name": "HSE06 supercell at one k-point, with the atoms held where r²SCAN left them after a search in PBEsol, and corrected for its size", "program": "VASP 6.6.1, with our DFT code for the band gap and the permittivities, and pydefect 0.10.1 for the correction", "known_error": "Seven anion vacancies' levels were 0.5 eV from measured ones on average."}, "notes": ["The remaining notes are on the crystal's structure and ground state.", "The gap in r²SCAN is typically 20 to 30% too narrow, by our tests."], "caution": "Some of these results are doubtful; see the notes after them.", "structure": {"cell": {"a": 4.498}, "sites": [["Ga", "4a", 0, 0, 0], ["N", "4c", 0.25, 0.25, 0.25]], "relaxed_in": "r²SCAN", "starting_structure": "a calculated one from the Open Quantum Materials Database"}, "values": {"host_band_gap_eV": 3.0, "stable_charges": [3, 2, 1, 0], "transition_levels": [{"charges": "+3/+2", "above_valence_band_eV": 0.25, "below_conduction_band_eV": 2.75}, {"charges": "+2/+1", "above_valence_band_eV": 0.36, "below_conduction_band_eV": 2.65}, {"charges": "+1/0", "above_valence_band_eV": 2.98, "below_conduction_band_eV": 0.03, "kind": "shallow donor"}]}, "ground_state": {"method": "r²SCAN", "program": "our DFT code", "energy_above_hull_meV_per_atom": 7, "magnetic_order": "none"}, "repeats": [{"of": "the study of a defect in HSE06", "report": ["Our DFT code repeated one HSE06 run for each charge that counts, on the structure that was picked from VASP's runs, with its own PAW files. Counting from the valence-band top, it has (+3/+2) at 0.24 eV (0.25 eV); (+2/+1) at 0.35 eV (0.36 eV); (+1/0) shallow, about 0.025 eV from the conduction-band bottom by a hydrogen-like model (shallow, about 0.025 eV from the conduction-band bottom by a hydrogen-like model). VASP's values are in brackets. Any hydrogen-like estimate comes from our DFT code's own mass. The gap, the step from the supercell's k-point to the true valence-band top and the permittivity weren't repeated. Our DFT code's orbitals weren't examined, so VASP's runs decide which states count. A shallow level is a hydrogen-like estimate, and the search for a deeper state wasn't repeated.", "VASP finds no acceptor level, and the states that our DFT code repeated give none."], "run_times": {"this_calculation": ["Our DFT code, HSE06 single point, 6 runs (1 k-point): from 21 s (53 atoms, charged cell) to 50 s (53 atoms, spin-polarised) on 16 vCPUs (AMD EPYC), summing to 3.4 min.", "pydefect, finite-size charge corrections, 4 runs: 2 to 3 s each on 4 vCPUs (Intel Xeon), summing to 11 s.", "Our DFT code, r²SCAN single point with band energies (2 atoms, 9×9×9 k-mesh, bands at 26 k-points): 4 s on 4 vCPUs (AMD EPYC).", "Together these used 55 vCPU-minutes."]}}], "notes_on_the_results": {"notes": ["Charges from +3 to −3 were calculated, in a supercell of 54 atoms whose images lie 9.5 Å apart. There, at one mean-value k-point, away from Γ, VASP relaxed 19 defect structures with PBEsol, and then, with r²SCAN, the best at each charge that the defect held. A relaxation stops, often at its first step in the second functional, once it is predicted to gain under 4 meV more in the first or 8 meV in the second, and that gain is counted. One that runs out of steps may have up to 50 meV left. The size correction (after Kumagai and Oba) uses a static permittivity of 9.9.", "VASP then ran HSE06 on five of the defect's structures and on the perfect cell, with the atoms held. Those are the states that were stable in r²SCAN or might become so, and the hybrid hasn't tested any other charge. The valence-band top is the perfect cell's highest level, moved by r²SCAN's step from its k-point to the true top, and the gap of 3.0 eV is HSE06's by our DFT code.", "As the Fermi level rises through the gap, the defect's charge goes from +3 to +2, then +1, then 0. (+3/+2) lies 0.25 eV above the valence-band top and 2.75 eV below the conduction-band bottom. (+2/+1) lies 0.36 eV above the valence-band top and 2.65 eV below the conduction-band bottom. (+1/0) is shallow: no deeper state of its electron was found, and a hydrogen-like model with a calculated band mass of 0.18 free-electron masses binds it by roughly 0.025 eV. No negative state was found to be stable in the gap (though the crossing (+1/−1) lies only 0.18 eV inside the conduction band).", "Counting from the valence-band top, the study from r²SCAN's energies, in the same gap, has (+3/+2) at 0.14 eV; (+2/+1) at 0.29 eV; (+1/0) at 2.82 eV.", "At a charge of +3, its 4 nearest Ga (at first 1.95 Å away) move about 0.35 Å outwards. At a charge of +2, with one unpaired electron and 56% of the atoms' spin on four Ga and two N, its 4 nearest Ga (at first 1.95 Å away) move about 0.2 Å outwards. At a charge of +1, its 4 nearest Ga (at first 1.95 Å away) move about 0.05 Å outwards.", "That near the valence-band top, and at so high a charge, (+3/+2) may not lie in the gap at all, given the error of the correction for the cell's size. No search was made for a distortion that traps its electron on the host's atoms, and one so light is taken to stay free.", "A shallow level's depth isn't the hybrid's own, since the model takes its mass and permittivity from the study in r²SCAN. The charge +2 is stable by only 0.05 eV, which is within this method's error, so it may not be stable at all. HSE06 often makes so wide a gap too narrow, by a few tenths of an eV or, in the widest, by over 2 eV, so levels may lie further from one edge or both than is given, and one just inside the true gap may be missed.", "The remaining notes are on the crystal's structure and ground state.", "The crystal lies 7 meV per atom above another structure of this formula, one from the Materials Project in space group P6_3mc."]}, "run_times": {"this_property": ["Our DFT code, r²SCAN single point (2 atoms, 7×7×7 k-mesh): 3 s on 4 vCPUs (Intel Xeon 6975P-C).", "Our DFT code, HSE06 single point (2 atoms, 7×7×7 k-mesh): 2 s on 16 vCPUs (AMD EPYC).", "Our DFT code, r²SCAN single point with band energies (2 atoms, 9×9×9 k-mesh, bands at 4 k-points): 5 s on 4 vCPUs (AMD EPYC).", "Our DFT code, r²SCAN DFPT Γ-point phonons, permittivity and Born charges with their ground state (2 atoms, 9×9×9 k-mesh, 9×9×9 k-mesh for the density and further k-points of its own for the field's response): 14 s on 4 vCPUs (Intel Xeon Platinum 8124M).", "pydefect, finite-size charge corrections, 26 runs: 1 to 3 s each on 4 vCPUs (AMD EPYC), summing to 57 s.", "Its runs, timed or not, include those on the perfect crystal, and the semilocal search for the defect's structures."]}}